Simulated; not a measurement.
{"formula": "Ti2VPt", "space_group": "Ama2", "property": "relaxed structure and formation energy", "method": {"name": "r²SCAN", "program": "dft", "known_error": "On magnetic metals in our tests, it missed measured formation enthalpies by 0.08 eV per atom and volumes by 2% on average. Its competing phases and elements may have used one too. Put on one zero, their energies agreed within 0.13 meV per atom in nine of ten, but about one magnetic run in fifty ended in another state."}, "notes": ["A learned potential took the relaxation's first steps, and DFT finished it. No distortion of lower symmetry was looked for, except any that an order of spins or orbitals brings, so the crystal may be unstable against one.", "The values with spin–orbit coupling rest on a further run, with no atom moved and the spins started along c. All the others leave it out.", "The hull is built from a list of measured and predicted phases of these elements, in the same method. Most of those were relaxed by a learned potential and then loosely by DFT, which in a few left the potential's cell as it was.", "In our tests the cohesive energies of 22 transition metals missed by 0.4 eV per atom on average, and a compound carries its elements' errors in proportion.", "The states at the Fermi level are averaged over about 0.1 eV.", "A label such as Ti1 counts that element's sites, in the structure's order.", "The formation energy is relative to ω-Ti (lower in r²SCAN than its usual form), bcc V and fcc Pt.", "Our list of phases has no other structure of this formula, so none was compared.", "r²SCAN can give a metal moments that are too large, or that the real one lacks, and can choose the wrong order."], "values": {"formation_energy_eV_per_atom": -0.639, "energy_above_hull_meV_per_atom": 0, "cohesive_energy_eV_per_atom": 5.57, "band_gap_eV": 0.0, "states_at_fermi_level_per_eV_per_atom": 0.81, "unenhanced_sommerfeld_coefficient_mJ_per_K2_per_mol_of_atoms": 1.9, "density_g_per_cm3": 9.35, "volume_Å3_per_atom": 15.17, "magnetic_order": "antiferromagnetic", "kind_of_order_is_decided_in_this_method": true, "net_moment_μB_per_formula_unit": 0.0, "formation_energy_with_spin_orbit_eV_per_atom": -0.647, "band_gap_with_spin_orbit_eV": 0.0, "states_at_fermi_level_with_spin_orbit_per_eV_per_atom": 0.82, "dimensions_of_bonding": 3, "is_polar": true, "nearest_neighbours_Å": {"Ti–V": 2.46, "Ti–Ti": 2.47, "Ti–Pt": 2.75}, "neighbours": {"Ti1": "6 Ti (2 at 2.47, 2 at 3.02 and 2 at 3.06 Å), 4 Pt at 2.77 Å and 4 V (2 at 3.00 and 2 at 3.06 Å)", "Ti2": "4 V (1 at 2.46, 1 at 2.50 and 2 at 3.03 Å), 4 Pt (1 at 2.75, 1 at 2.76 and 2 at 2.77 Å) and 6 Ti (2 at 3.02, 2 at 3.03 and 2 at 3.06 Å)", "V": "8 Ti (2 at 2.46 to 2.50 and 6 at 3.00 to 3.06 Å), 4 Pt (1 at 2.76, 2 at 2.77 and 1 at 2.78 Å) and 2 V at 3.01 Å", "Pt": "8 Ti (1 at 2.75, 1 at 2.76 and 6 at 2.77 Å) and 4 V (1 at 2.76, 2 at 2.77 and 1 at 2.78 Å) [icosahedron]"}, "lowest_mixture_of_other_formulas": [{"formula": "Ti3V3Pt2", "space_group": "R32", "share_of_atoms": 0.667, "formation_energy_eV_per_atom": -0.61, "structure_is_from": "OQMD"}, {"formula": "Ti3Pt", "space_group": "Pm-3n", "share_of_atoms": 0.333, "formation_energy_eV_per_atom": -0.694, "structure_is_from": "the Materials Project"}], "energy_above_that_mixture_meV_per_atom": -1}, "structure": {"cell": {"a": 4.947, "b": 7.007, "c": 7.002}, "sites": [["Ti", "4a", 0, 0, 0], ["Ti", "4b", 0.25, 0.1248, 0.3802], ["V", "4b", 0.25, 0.3774, 0.129], ["Pt", "4b", 0.25, 0.252, 0.752]], "relaxed_in": "r²SCAN", "before_relaxation": {"source": "a calculated one from the Open Quantum Materials Database", "space_group": "Ama2", "cell": {"a": 4.951, "b": 6.971, "c": 6.968}, "sites": [["Ti", "4a", 0, 0, 0], ["Ti", "4b", 0.25, 0.1246, 0.3768], ["V", "4b", 0.25, 0.376, 0.1253], ["Pt", "4b", 0.25, 0.2484, 0.7507]]}}, "notes_on_the_results": {"notes": ["The relaxed crystal is itself among the listed phases, one from OQMD."]}, "run_times": {"relaxation_and_ground_state": ["The learned potential PET-OMat, first guess at the structure, which DFT may not use (8 atoms): 7 s on 4 vCPUs (AMD EPYC).", "r²SCAN single point, 11 runs (8 atoms): from 17 s (360 k-points, light settings) to 58 s (360 k-points, spin-polarised, light settings) on 4 vCPUs (AMD EPYC), summing to 7.0 min.", "r²SCAN single point, 6 runs (spin-polarised): from 21 s to 47 s (both of those: 16 atoms, 180 k-points, light settings) on 16 vCPUs (AMD EPYC), summing to 3.0 min.", "r²SCAN relaxation, 3 runs: from 12 s (8 atoms, 320 k-points, 5 steps) to 40 s (16 atoms, 160 k-points, spin-polarised, 6 steps) on 16 vCPUs (AMD EPYC), summing to 66 s.", "r²SCAN single point with band energies (16 atoms, 350 k-points, bands at 176 k-points, spin-polarised): 81 s on 16 vCPUs (AMD EPYC).", "r²SCAN single point with density of states (16 atoms, 64 k-points, 512-point k-mesh for the density of states, spin-polarised): 32 s on 16 vCPUs (AMD EPYC).", "r²SCAN+SOC single point with density of states (16 atoms, 64 k-points, 512-point k-mesh for the density of states): 6.8 min on 16 vCPUs (AMD EPYC).", "Together these used 3.9 vCPU-hours."]}}